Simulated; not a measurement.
{"formula": "NbFe3", "space_group": "R-3m", "property": "orbital make-up of the electronic states", "method": {"name": "r²SCAN, with Löwdin's projections of the states", "program": "our DFT code", "known_error": "In our tests on 61 crystals, our DFT code and VASP agreed within 0.05 eV on a centre and 1 point on a share nine times in ten, but another choice of orbitals often changes a share by 10 to 60% of itself, and typically moves a centre by 0.1 eV, or by 0.3 for an early metal's d and 0.7 for a metal's p."}, "notes": ["Our DFT code projects the states on free atoms' orbitals, made orthogonal by Löwdin's method, and our own script averages over energy, so counts and shares are approximate.", "A shell's centre is the mean energy of the middle 80% of its filled states, over all its element's atoms, and its marks are the means around their 10% and 90% points. Its count includes its share of the bonds, so a formally empty shell has one too.", "Energies are from the Fermi level, and states are counted down to −12 eV, or −17 for Nb 4d. A shell may have gaps between its marks, so its centre is a mean and needn't be a level. Weight in a distant band can pull a mark far out, and the centre too.", "Densities of states are of both spins, and are converged to about 5%, except beside narrow peaks and in dips. Those at the Fermi level are averaged over about 0.1 eV, so beside a steep edge they take in its tail.", "The rest of the states lies in shells that aren't named, such as most elements' outer s, or in no orbital, as between the atoms. Most metals' empty p shells aren't projected on, so their neighbours' counts and shares take in part of that weight.", "The remaining notes are on the crystal's structure and ground state.", "r²SCAN puts the magnetic metals Cr, Fe and Co too low in energy beside many of their compounds, so one that has been made can seem unstable, most of all where that element is among its competing phases.", "r²SCAN can give a metal moments that are too large, or that the real one lacks, and can choose the wrong order."], "caution": "The crystal's structure or ground state is in some doubt; see the notes after the results.", "values": {"filled_shells": {"Nb 4d": {"electrons_per_atom": 4.3, "centre_eV": -2.64, "lower_mark_eV": -4.8, "upper_mark_eV": -0.6}, "Fe 3d": {"electrons_per_atom": 6.8, "centre_eV": -2.69, "lower_mark_eV": -4.6, "upper_mark_eV": -1.0}}, "states_at_the_fermi_level_per_eV_per_atom": 1.02, "mean_states_per_eV_per_atom_in_ranges_from_the_fermi_level": {"−1.5 to 0 eV": 0.97, "−0.3 to 0 eV": 0.65, "0 to 0.3 eV": 1.18, "0 to 1.5 eV": 1.02}, "shares_at_the_fermi_level_percent": {"Fe 3d": 58, "Nb 4d": 34, "the rest": 8}, "states_at_the_fermi_level_per_eV_per_atom_of_its_element": {"Nb 4d": 1.39, "Fe 3d": 0.78}}, "structure": {"cell": {"a": 4.827, "c": 23.726}, "sites": [["Nb", "3a", 0, 0, 0], ["Nb", "6c", 0, 0, 0.1414], ["Fe", "3b", 0, 0, 0.5], ["Fe", "6c", 0, 0, 0.3327], ["Fe", "18h", 0.1654, 0.8346, 0.2485]], "relaxed_in": "r²SCAN", "starting_structure": "a calculated one from the Alexandria database"}, "ground_state": {"method": "r²SCAN", "program": "our DFT code", "energy_above_hull_meV_per_atom": 91, "magnetic_order": "ferrimagnetic"}, "notes_on_the_results": {"notes": ["Within 1.5 eV of the Fermi level the density of states, per eV and atom and averaged over about 0.1 eV, is highest (1.66) at the lower end of that range. Within 1.5 eV of the Fermi level it is lowest (0.48) at −0.45 eV.", "The remaining notes are on the crystal's structure and ground state.", "Another structure of this formula, one from the Materials Project in space group Fm-3m, lies 38 meV per atom below the crystal."]}, "run_times": {"this_property": ["Our DFT code, r²SCAN single point with density of states (12 atoms, 9×9×9 k-mesh, 16×16×16 k-mesh for the density of states, spin-polarised): 2.5 min on 16 vCPUs (Intel Xeon)."]}}